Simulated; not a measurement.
{"formula": "LaRu4P12", "space_group": "Im-3", "property": "relaxed structure and ground state", "method": {"name": "PBEsol", "program": "dft", "in_general": "The crystal is relaxed with density functional theory in a plane-wave PAW code, using PBEsol, a GGA functional, with spin. DFT starts from a learned potential's guess (PET-MAD or PET-OMat) where that lies near the starting structure, and from the starting structure too where the guess goes far. A few collinear magnetic orders are tried wherever a moment survives, and the relaxation keeps the starting symmetry unless such an order lowers it. All this is at 0 K, for perfectly ordered crystals, without zero-point energy, spin–orbit coupling, a Hubbard U or long-range dispersion forces."}, "structure": {"cell": {"a": 8.029}, "sites": [["La", "2a", 0, 0, 0], ["Ru", "8c", 0.25, 0.25, 0.25], ["P", "24g", 0, 0.1451, 0.3576]], "relaxed_in": "PBEsol", "starting_structure": "a calculated one from the Materials Project", "before_relaxation": {"space_group": "Im-3", "cell": {"a": 8.08}, "sites": [["La", "2a", 0, 0, 0], ["Ru", "8c", 0.25, 0.25, 0.25], ["P", "24g", 0, 0.1437, 0.3586]]}}, "values": {"volume_Å3_per_atom": 15.22, "density_g_per_cm3": 5.87, "formation_energy_eV_per_atom": -0.784, "band_gap_eV": 0.0, "magnetic_order": "none"}, "notes_on_the_results": {"notes": ["Relaxed LaRu₄P₁₂: space group Im-3, 17 atoms in the primitive cell, 15.22 Å³ per atom, 5.87 g/cm³", "Neighbours: La has 12 P at 3.10 Å and 8 Ru at 3.48 Å. Ru has 6 P at 2.34 Å and 2 La at 3.48 Å [RuP₆ octahedron, angles 82 to 98°]. P has 2 P at 2.29 and 2.33 Å, 2 Ru at 2.34 Å and 1 La at 3.10 Å.", "Formation energy: −0.784 eV per atom, from double hcp La (space group P6_3/mmc), hcp Ru (space group P6_3/mmc) and black P (space group Cmce; measured enthalpies usually start from red P or else from white P, which lies higher).", "Magnetism: no moments survive from a start with parallel spins.", "Band gap (PBEsol): none, so it is a metal. The density of states at the Fermi level, averaged over about 0.1 eV, is 0.28 per eV per atom."]}, "run_times": {"this_calculation": ["PBEsol single point, 4 runs (17 atoms): from 5 s (32 k-points, spin-polarised) to 12 s (7×7×7 k-mesh) on 4 vCPUs, summing to 32 s.", "PBEsol relaxation (17 atoms, 6×6×6 k-mesh, 5 steps): 6 s on 16 vCPUs (AMD EPYC).", "PBEsol single point with band energies (17 atoms, 6×6×6 k-mesh, bands at 57 k-points): 11 s on 4 vCPUs (AMD EPYC).", "Together these used 4.5 vCPU-minutes."]}}